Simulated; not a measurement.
{"formula": "SrWON2", "space_group": "Pmc2_1", "property": "refractive index and optical absorption", "method": {"name": "r²SCAN by independent particles, moved to HSE06's gap, without excitons, local fields, phonons or spin–orbit coupling", "program": "dft", "known_error": "In our tests on 54 crystals with direct gaps over 1.2 eV, it missed the refractive index measured below the gap by 3% on average, while Abbe numbers were about a quarter too high, and absorption near the edge was often only half the measured."}, "notes": ["If p, d or f levels of W form a band edge, spin–orbit coupling mixes them, which can brighten a weak or forbidden transition, though not one that parity forbids, and can shrink the spread between polarisations.", "The onsets share the error of HSE06's gap. In our tests on 150 semiconductors to which it gave 1 to 4 eV, HSE06 missed the measured gap by 0.3 eV on average, and was up to about 1 eV too narrow in ionic ones.", "Coordinates of k are in the reciprocal axes of the conventional cell."], "caution": "Some of these results are doubtful; see the notes after them.", "values": {"refractive_index_at_long_wavelengths": 2.9, "electronic_permittivity": 8.4, "refractive_index_at_589_nm": 3.4, "refractive_index_at_589_nm_by_polarisation": {"along a": 4.2, "along b": 2.85, "along c": 2.99}, "birefringence_at_long_wavelengths": 0.707, "birefringence_at_589_nm": 1.345, "abbe_number": null, "onset_of_direct_absorption_at_1_per_μm_eV": 2.18, "onset_above_band_gap_eV": 1.01, "onset_of_direct_absorption_at_10_per_μm_eV": 2.54, "direct_absorption_at_589_nm_per_μm": 0.32, "efficiency_of_an_ideal_solar_cell_0.5_μm_thick_by_direct_absorption_percent": 9.2}, "structure": {"cell": {"a": 3.885, "b": 5.75, "c": 5.807}, "sites": [["Sr", "2b", 0.5, 0.2706, 0], ["W", "2a", 0, 0.2269, 0.5101], ["O", "2a", 0, 0.4936, 0.1875], ["N", "2a", 0, 0.0124, 0.7348], ["N", "2b", 0.5, 0.2545, 0.4553]], "relaxed_in": "r²SCAN", "starting_structure": "a calculated one from the Open Quantum Materials Database"}, "ground_state": {"method": "r²SCAN", "program": "dft", "energy_above_hull_meV_per_atom": 30, "magnetic_order": "none"}, "notes_on_the_results": {"notes": ["Every transition is moved up by 0.66 eV, which makes the least direct gap 1.98 eV, as in HSE06. The band gap in HSE06 is 1.18 eV, and without phonons nothing is absorbed between the two.", "The transition across r²SCAN's least direct gap, at a point near k = (0.5, 0.19, 0), is weak: its Kane energy 2|p|²/m is 0.03 eV, as a mean over polarisations (0.09 along a, 0.00 along b and 0.00 along c). The first transition at that point whose mean Kane energy is 1 eV or more lies 1.29 eV higher.", "Some polarisation reaches 1 per μm at 2.16 eV, and at 2.37 eV all of them do, a spread of 0.21 eV. By axis, it is first reached at 2.16 eV along a, 2.37 eV along b and 2.35 eV along c.", "Up to 9 eV, the mean ε₂, smoothed by 0.1 eV, has peaks of 12 at 3.3 eV and 11 at 4.7 eV.", "Light of 589 nm lies above the direct gap, so the index there is the real part of a complex one, which we haven't tested and which can change fast with the wavelength. The mean index rises by 0.5158 from 656 to 486 nm, for an Abbe number of 4.7, which doesn't count, since the crystal absorbs at or near those wavelengths.", "Sunlight (AM1.5G) offers 41.1 mA/cm² above the band gap of 1.18 eV, of which a film 500 nm thick on a mirror, with no reflection at its front, absorbs 11.7 by direct transitions. With only the radiative loss of a perfect absorber with that gap, a film's efficiency would be 9.2%. With so indirect a gap a real film also absorbs with a phonon's help, as silicon does, and could be far more efficient.", "Spin–orbit coupling, which is left out, narrows the least direct gap by 0.14 eV, and may move the onsets by as much.", "The remaining notes are on the crystal's structure and ground state.", "The crystal's relaxation began in space group Pmc2_1 with 20 atoms in the primitive cell, and ended within 0.03 Å of a smaller cell in that group.", "The crystal lies 30 meV per atom above another structure of this formula, one from OQMD in space group P1.", "At its size, the gap in r²SCAN is typically 20 to 40% too narrow, by our tests, and can be under half the real one."]}, "run_times": {"this_property": ["HSE06 single point with band energies (10 atoms, 128 k-points, bands at 3 k-points): 30 s on 16 vCPUs (Intel Xeon).", "r²SCAN single point with independent-particle optics (10 atoms, 250 k-points, 90 bands, k·p interpolation between the k-points): 1.8 min on 4 vCPUs (Intel Xeon).", "r²SCAN single point with independent-particle optics (10 atoms, 250 k-points, 1 k-point for the optics, 34 empty bands): 52 s on 4 vCPUs (Intel Xeon).", "Together these used 19 vCPU-minutes."]}}